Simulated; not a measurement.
{"formula": "HfRhIrAl", "space_group": "I-4m2", "property": "Mössbauer parameters", "of": {"nucleus": "193Ir"}, "method": {"name": "r²SCAN", "program": "dft", "known_error": "These runs use's own PAW data, which differ from the ground state's."}, "notes": ["Spin–orbit coupling is left out, which can move the gradients at and beside Hf and Ir. In our tests it moved some heavy elements' by next to nothing, and Bi's in Bi₂Se₃ by over half."], "structure": {"cell": {"a": 4.245, "c": 6.854}, "sites": [["Hf", "2a", 0, 0, 0], ["Rh", "2c", 0, 0.5, 0.25], ["Ir", "2d", 0, 0.5, 0.75], ["Al", "2b", 0, 0, 0.5]], "relaxed_in": "r²SCAN", "starting_structure": "a calculated one from the Open Quantum Materials Database"}, "values": {"sites": {"Ir": {"isomer_shift_mm_per_s": 0.56, "quadrupole_splitting_mm_per_s": 1.09, "Vzz_1e21_V_per_m2": 7.04, "asymmetry": 0, "Vzz_axis": "along c"}}}, "ground_state": {"method": "r²SCAN", "program": "dft", "energy_above_hull_meV_per_atom": 17, "magnetic_order": "none"}, "notes_on_the_results": {"notes": ["The parameters are for atoms at rest. Velocities are for the γ ray of 73 keV. The splitting has the sign of eQVzz, for the ground level's tabulated quadrupole moment Q of +751 mb (Stone, IAEA, INDC(NDS)-0833, 2021).", "By Löwdin's projections in the DFT code, Ir's d orbitals hold 8.06 electrons, and dxy + dx²−y² − (dxz + dyz)/2 − dz² is −0.06, with z along the axis of Vzz. These counts move charge from anions to cations, so they compare only between sites with like neighbours, and to about 0.03 electron. A positive imbalance makes Vzz more positive, but uneven p orbitals, which aren't counted, often outweigh it.", "The isomer shift is against Ir metal, from the density at the nucleus by a straight line that is fitted to the measured shifts of 7 sites. So few sites make the known error itself unsure, and five of them are complex ions, which we calculated in salts of our own choice."]}, "run_times": {"this_property": ["r²SCAN single point with electric field gradients (4 atoms, 26×26×26 k-mesh): 3.7 min on 4 vCPUs (Intel Xeon).", "r²SCAN single point with electric field gradients on a coarser k-mesh as a check (4 atoms, 19×19×19 k-mesh): 47 s on 4 vCPUs (Intel Xeon).", "r²SCAN single point (4 atoms, 3,456 k-points): 33 s on 4 vCPUs (AMD EPYC).", "Together these used 20 vCPU-minutes."]}}